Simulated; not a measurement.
{"formula": "ZrFe6Ga6", "space_group": "Immm", "property": "plasma frequency and Fermi velocity", "method": {"name": "r²SCAN", "program": "The DFT code and BoltzTraP2 26.3.1", "known_error": "In our tests on 28 metals, its plasma frequencies missed the measured ones by 13% in the median and were mostly too high, most of all in the magnets Fe and FeSn, at 1.7 and 2.6 times the measured."}, "notes": ["BoltzTraP2 interpolated the bands from 12189 irreducible k-points. The sums over the Fermi surface are at 300 K, without spin–orbit coupling. The plasma frequency is Drude's, unscreened. All electrons are taken to have one mean free path λ, which isn't calculated. Correlations that make electrons heavier are left out.", "These are the figures of the magnetic order that is given, and can change much with that order.", "The remaining notes are on the crystal's structure and ground state.", "r²SCAN can give a metal moments that are too large, or that the real one lacks, and can choose the wrong order."], "values": {"plasma_frequency_eV": 2.92, "rms_fermi_velocity_1e5_m_per_s": 3.56, "resistivity_times_mean_free_path_1e-16_ohm_m2": 22.9, "lowest_plasma_frequency_eV": 2.64, "highest_plasma_frequency_eV": 3.18, "resistivity_times_mean_free_path_along_best_axis_1e-16_ohm_m2": 21.6, "resistivity_times_mean_free_path_along_worst_axis_1e-16_ohm_m2": 24.8, "spin_polarisation_of_current_percent": 54}, "structure": {"cell": {"a": 4.984, "b": 8.472, "c": 8.575}, "sites": [["Zr", "2a", 0, 0, 0], ["Fe", "4h", 0, 0.258, 0.5], ["Fe", "8k", 0.25, 0.25, 0.25], ["Ga", "4g", 0, 0.3308, 0], ["Ga", "4i", 0, 0, 0.3426], ["Ga", "4j", 0.5, 0, 0.1803]], "relaxed_in": "r²SCAN", "starting_structure": "a calculated one from the Materials Project"}, "ground_state": {"method": "r²SCAN", "program": "dft", "energy_above_hull_meV_per_atom": 0, "magnetic_order": "ferromagnetic"}, "notes_on_the_results": {"notes": ["The plasma frequency is 3.18 eV along b, 2.90 along a and 2.64 along c, with a root mean square of 2.92.", "The resistivity times λ is 21.6 × 10⁻¹⁶ Ω m² along a, 22.6 along b and 24.8 along c, with a harmonic mean of 22.9.", "The mean plasma frequency is 2.56 eV for the majority spin and 1.39 eV for the minority spin, which add in squares. In these sums the two spins have 0.26 and 0.10 states per eV and atom, with root-mean-square velocities of 3.66 and 3.28 × 10⁵ m/s. With one relaxation time, the current's spin polarisation is 54%, in favour of the majority spin."]}, "run_times": {"this_property": ["r²SCAN single point with band energies, 47 runs (13 atoms, 576 k-points, spin-polarised): from 35 s (bands at 320 k-points) to 1.9 min (bands at 451 k-points) on 16 vCPUs, summing to 48 min.", "BoltzTraP2, band interpolation and Boltzmann transport, 4 runs (13 atoms): from 5 s (17 bands, 72 irreducible k-points) to 20 s (17 bands, 1,408 irreducible k-points) on 4 vCPUs (AMD EPYC), summing to 39 s.", "BoltzTraP2, band interpolation and Boltzmann transport, 2 runs (13 atoms, 17 bands): 2.2 min (4,508 irreducible k-points) and 9.7 min (12,189 irreducible k-points) on 32 vCPUs (AMD EPYC).", "Together these used 19 vCPU-hours."]}}